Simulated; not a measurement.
{"formula": "NbNi2Se3", "space_group": "P2_1/m", "property": "Bader charges", "method": {"name": "r²SCAN+rVV10, with Bader's analysis of the density", "program": "our DFT code", "known_error": "In our tests on over 100 crystals, our DFT code's and VASP's mean charges of an element differed by 0.01 e in the median, and by about 0.3 e at most, in perchlorates, where our DFT code's match a calculation with all the electrons."}, "notes": ["Sites are numbered by element in the order of the structure's list, and are given only where an element's atoms differ by 0.05 e or more.", "A Bader charge is not an oxidation state: in a salt it's usually smaller, and in an alloy it also counts how the atoms share the space.", "Our own script averages the atoms' charges, and gives any maximum of the density on a bond between two like atoms of a non-metal or metalloid to those atoms.", "Electrons between the atoms, as in an electride, count as an atom's unless the density has a maximum there."], "values": {"mean_charges_e": {"Ni": 0.12, "Nb": 1.51, "Se": -0.58}, "charges_of_unlike_sites_e": {"Ni1": 0.05, "Ni2": 0.18, "Se1": -0.5, "Se2": -0.59, "Se3": -0.65}, "mean_basin_volumes_Å3": {"Ni": 11.9, "Nb": 13.2, "Se": 26.1}}, "structure": {"cell": {"a": 6.912, "b": 3.564, "c": 9.654, "beta": 104.46}, "sites": [["Ni", "2e", 0.0584, 0.25, 0.4311], ["Ni", "2e", 0.5916, 0.25, 0.0886], ["Nb", "2e", 0.2205, 0.25, 0.7045], ["Se", "2e", 0.5795, 0.25, 0.8396], ["Se", "2e", 0.7192, 0.25, 0.4942], ["Se", "2e", 0.9499, 0.25, 0.1723]], "relaxed_in": "r²SCAN+rVV10", "starting_structure": "a calculated one, made by putting other elements into a structure from the Materials Project or the Crystallography Open Database and relaxing it with the learned potential PET-OMat"}, "ground_state": {"method": "r²SCAN+rVV10", "program": "our DFT code", "energy_above_hull_meV_per_atom": 19, "magnetic_order": "none"}, "run_times": {"this_property": ["Our DFT code, r²SCAN+rVV10 single point with Bader charges (12 atoms, 392 k-points): 25 s on 16 vCPUs (AMD EPYC)."]}}